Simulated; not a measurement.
{"material": "amorphous Nb₂O₅ on monolayer WSe₂", "family": "amorphous insulators on monolayer channels", "design": {"channel": "WSe2", "host": "Nb", "guest": null, "share": 0.5, "nitrogen": 0}, "what": "band alignment of amorphous Nb₂O₅ and monolayer WSe₂, as the mean of 16 stacks", "method": "A stack is periodic, with one perfect trigonal prismatic sheet of 12 formula units between the two faces of a film of the insulator. The film was melted and quenched alone by the learned potential PET-MAD, with every mass set to 25 u, and four hydrogens on each face, which extra anions balance (two H₂O in an oxide). Restraints kept it within 21 Å, the anions apart, and each hydrogen on an anion near its face. That potential, with D3's dispersion, laid the sheet on the film and set the stack's height. Then r²SCAN+rVV10 relaxed its atoms for up to about eight steps at Γ, and r²SCAN at one other k-point lined up the sheet and the film's middle by the potentials at their atoms. The insulator's edges are medians over 6 cells of the glass alone, which PET-MAD quenched and r²SCAN relaxed. They are from PBE0 with 1/ε∞ of exact exchange, in one snapshot of PET-MAD's zero-point and 300 K vibrations. The sheet is cut from the 2H crystal, as r²SCAN+rVV10 relaxes that. Its edges are the free sheet's in HSE06, each moved as spin–orbit coupling moves r²SCAN's. The code is our DFT code, but for the crystal, the spin–orbit shifts and the glass's ε∞, which are VASP's. VASP is version 6.6.1, in our patched build r9 for the channel, and our patched build r10 for the permittivity. Stacks and cells of the glass are tested by their structures, with limits of our own, and those that fail are left out of the means. A stack fails if its film flew apart in the melt, if its film is polarised, if it holds a molecule of N₂, or if it partly crystallised. A cell of the glass fails for either of the last two reasons, and also counts as partly crystallised if neighbouring cations' bond-order vectors q₆ overlap by over 0.5 on average. One with a bond between two anions is also run in r²SCAN on 2×2×2 k-points, and fails unless it has a gap of at least 0.5 eV there. Any that fail several tests are counted under only one. The method's own check against measurements was made without these tests. A film counts as polarised if its ions' formal charges, such as −2 for O, add up to a dipole of over 15 e Å, or if its potential varies by over 1 eV with depth. That potential is r²SCAN's at the atoms, less the bulk glass's, averaged over each of six layers 3 Å deep, and without the part that the two surfaces share in the median of this design's films. In 3 of the 6 cells of the glass that count, the conduction edge passes over a different number of empty levels in the snapshot than at rest, so its shift with the vibrations is partly a change of level. PET-MAD gives forces in two ways, as the gradient of its energy and by a quicker direct prediction, which needn't agree with it. The glass alone was quenched with the gradient. The stacks, and the glasses in the method's own check against measurements, were quenched with the direct forces. The optical permittivity is from r²SCAN in VASP.", "check_against_measurements": {"summary": "This method failed its check, against 20 barriers for holes by photoemission on MoS₂ and WS₂ of one or more layers. A change of insulator was 1.31 eV off (root mean square), where 0.5 was allowed and predicting no change gives 1.28. The values were 1.0 eV off, and the worst, one each of TiO₂ and ZnO, 2.5 eV. Three changes of channel on silica were 0.95 eV off, against 0.57. Six conduction edges by internal photoemission were from 0.4 eV too low to 1.4 eV too high. These figures are from before hydrogen was tethered to the anions in the melt. The channel's gap, which the barrier for electrons subtracts, is unchecked, as are the density, the permittivity and the bonds.", "properties": {}}, "caveats": ["A stack has a gap if r²SCAN gives it over 0.3 eV at its one k-point. The others are averaged in, and the mean is unsound if they are the majority.", "By our own rule, a cell is partly crystallised if its cations' strongest Bragg peak is over half a perfect crystal's. Glassy ones have 0.15 to 0.4 of it, and some lie between.", "The hybrid's gaps of these glasses can miss those of real films by about 2 eV either way. Silica's is 9.9 eV against a measured 8.9 (Afanas'ev and Stesmans, 2000).", "The quick quench leaves defects in some films, such as molecules of water, or silicon with under four anions."], "caution": "Some of these results are doubtful; see the notes after them.", "percent_of_stacks_with_a_gap": 100.0, "channel_gap_ev": 1.763, "values": {"electron_barrier_ev": -0.69, "hole_barrier_ev": 3.889, "insulator_gap_ev": 4.961, "density_g_cm3": 3.874, "optical_permittivity": 4.144}, "standard_errors_of_sampling": {"electron_barrier_ev": 0.087, "hole_barrier_ev": 0.084, "insulator_gap_ev": 0.078, "density_g_cm3": 0.052, "optical_permittivity": 0.036}, "standard_deviation_between_stacks_ev": 0.292, "with_the_glass_edges_from": {"r2scan": {"electron_barrier_ev": -1.345, "hole_barrier_ev": 3.045}, "hse06": {"electron_barrier_ev": -1.029, "hole_barrier_ev": 3.73}, "dielectric_dependent_pbe0_at_rest": {"electron_barrier_ev": -0.678, "hole_barrier_ev": 4.067}}, "tests_of_the_structures": {"stacks": {"calculated": 16, "passed": 16}, "cells_of_the_glass": {"calculated": 6, "passed": 6}}, "estimate_for_four_sheets": {"how": "No such stack was calculated. Four free sheets' edges are placed by the potentials at their outermost sheet's atoms, in the monolayer's line-up. They are from a 6×6 k-mesh, which can widen the gap by about 0.1 eV.", "electron_barrier_ev": -0.574, "hole_barrier_ev": 3.946, "channel_gap_ev": 1.59}, "definitions": "The barrier for holes is the channel's valence edge less the insulator's, and that for electrons is the insulator's conduction edge less the channel's. By our own rule, the glass's valence edge passes over one filled level for every 20 anions, which in oxides usually puts it 0.2 to 0.7 eV under the highest, and with nitrogen can put it further. Its conduction edge passes over up to as many empty levels that are spread over fewer than ten atoms.", "notes_on_the_results": {"caveats": ["The barriers rest on the dipoles of the film's faces, which the potential and the assumed amount of hydrogen set, and the standard errors leave that out. The potential feels no long-range field, and nothing keeps a film unpolarised. So a stack's barriers are for the film's middle, between faces whose own can differ by up to 1 eV in the stacks that count. An insulator that is grown on a sheet may meet it quite differently, and its screening of the sheet's gap isn't included."]}, "run_times": ["r²SCAN and HSE06 on the channel in our DFT code, 2 runs (3 to 12 atoms): 24 to 45 s each on 16 vCPUs (AMD EPYC, Intel Xeon).", "melt and quench of the film with PET-MAD, 16 runs (131 atoms): 1,383 to 2,954 s each on 4 vCPUs (AMD EPYC, Intel Xeon).", "relaxation of the sheet on the film with PET-MAD and D3, 16 runs (167 atoms): 386 to 960 s each on 4 vCPUs (AMD EPYC, Intel Xeon).", "r²SCAN+rVV10 relaxation of the stack in our DFT code, 16 runs (167 atoms): 91 to 175 s each on 16 vCPUs (AMD EPYC, Intel Xeon).", "melt, quench and vibrations of the glass with PET-MAD, on its energy's gradient, 6 runs (98 atoms): 4,310 to 4,607 s each on 4 vCPUs (AMD EPYC).", "r²SCAN relaxation of the glass in our DFT code, 6 runs (98 atoms): 197 to 496 s each on 16 vCPUs (AMD EPYC, Intel Xeon).", "levels of the glass in our DFT code, once with HSE06 and twice with dielectric-dependent PBE0, 6 runs (98 atoms): 250 to 551 s each on 16 vCPUs (AMD EPYC, Intel Xeon)."]}